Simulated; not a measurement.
{"formula": "FeRuO4", "space_group": "I4_1md", "property": "relaxed structure and formation energy", "method": {"name": "r²SCAN+U (U = 2.5 eV on Fe)", "program": "dft", "known_error": "On oxides and halides with a U in our tests, it missed measured formation enthalpies by 0.03 eV per atom and volumes by 1% on average. Its competing phases and elements may have used any of our builds. Put on one zero, their energies agreed within 0.13 meV per atom in nine of ten, but about one magnetic run in fifty ended in another state."}, "notes": ["A learned potential took the relaxation's first steps, and DFT finished it. No distortion of lower symmetry was looked for, except any that an order of spins or orbitals brings, so the crystal may be unstable against one.", "The hull is built from a list of measured and predicted phases of these elements, in the same method. Most of those were relaxed by a learned potential and then loosely by DFT, which in a few left the potential's cell as it was.", "The energies of the metals with a U, and of O₂, F₂ and Cl₂, each have a shift that is fitted to measured formation enthalpies.", "A label such as O1 counts that element's sites, in the structure's order.", "The formation energy is relative to Fe's fitted energy, hcp Ru and O₂'s fitted energy.", "The calculation leaves out spin–orbit coupling, which is strong on Ru, and can change or remove the moments, and with them the order and any gap.", "r²SCAN+U can choose the wrong magnetic order, or give one to a crystal that really has none."], "caution": "Some of these results are doubtful; see the notes after them.", "values": {"formation_energy_eV_per_atom": -1.392, "energy_above_hull_meV_per_atom": 0, "band_gap_eV": 0.33, "gap_is_direct": true, "least_direct_gap_eV": 0.33, "density_g_per_cm3": 5.81, "volume_Å3_per_atom": 10.52, "magnetic_order": "antiferromagnetic", "kind_of_order_is_decided_in_this_method": true, "net_moment_μB_per_formula_unit": 0.0, "dimensions_of_bonding": 3, "is_polar": true, "nearest_neighbours_Å": {"Ru–O": 1.91, "Fe–O": 1.95}, "neighbours": {"Fe": "6 O (2 at 1.95, 2 at 1.99 and 2 at 2.05 Å) [FeO₆ octahedron, angles 77 to 101°]", "Ru": "6 O (2 at 1.91 and 4 at 1.96 Å) [RuO₆ octahedron, angles 81 to 97°]", "O1": "1 Ru at 1.91 Å and 2 Fe at 1.95 and 1.99 Å", "O2": "2 Ru at 1.96 Å and 1 Fe at 2.05 Å"}, "shortest_distances_of_other_pairs_Å": {"Fe–Ru": 2.94, "Fe–Fe": 3.57, "Ru–Ru": 3.57}, "lowest_mixture_of_other_formulas": [{"formula": "FeRu2O6", "space_group": "P4_2/mnm", "share_of_atoms": 0.75, "formation_energy_eV_per_atom": -1.363, "structure_is_by_analogy": true}, {"formula": "Fe2O3", "space_group": "R-3c", "share_of_atoms": 0.208, "formation_energy_eV_per_atom": -1.703, "structure_is_from": "the Materials Project"}, {"formula": "O2", "share_of_atoms": 0.042}], "energy_above_that_mixture_meV_per_atom": -15}, "structure": {"cell": {"a": 6.468, "c": 6.033}, "sites": [["Fe", "4a", 0, 0, 0], ["Ru", "4a", 0, 0, 0.4877], ["O", "8b", 0, 0.1981, 0.2525], ["O", "8b", 0, 0.1974, 0.7339]], "relaxed_in": "r²SCAN+U (U = 2.5 eV on Fe)", "before_relaxation": {"source": "a calculated one from the Alexandria database", "space_group": "I4_1md", "cell": {"a": 6.497, "c": 6.138}, "sites": [["Fe", "4a", 0, 0, 0], ["Ru", "4a", 0, 0, 0.4895], ["O", "8b", 0, 0.1984, 0.2509], ["O", "8b", 0, 0.1991, 0.7348]]}}, "notes_on_the_results": {"notes": ["Through its 6 O, Fe shares edges with 2 Ru, and corners with 4 Fe (Fe–O–Fe 130°) and 4 Ru. Through its 6 O, Ru shares edges with 2 Fe, and corners with 4 Fe and 4 Ru (Ru–O–Ru 131°).", "Another structure of this formula, one from Alexandria in space group P2_1/c, lies 2 meV per atom above the crystal, which counts as a tie, and has nearly the same volume.", "Occupations of the d shells' natural orbitals, out of 1 for each spin, with U = 2.5 eV on Fe: Fe, majority 1.00, 0.99 × 3, 0.97 and minority 0.27, 0.26, 0.13, 0.10, 0.06.", "The electrons with a U may settle in several states, and this is the lowest that a search found in this cell.", "The band gap is direct, at the zone-boundary point k = (1, 0, 0). Here k is in the reciprocal axes of the conventional cell.", "The crystal has moments on Ru, which has no U, and in our tests on such compounds the gap in r²SCAN+U was typically a third of HSE06's."]}, "run_times": {"relaxation_and_ground_state": ["The learned potential PET-OMat, first guess at the structure, which DFT may not use (12 atoms): 11 s on 4 vCPUs (AMD EPYC).", "r²SCAN+U single point, 12 runs (12 atoms): from 8 s (6×6×6 k-mesh, light settings) to 37 s (7×7×7 k-mesh, spin-polarised) on 4 vCPUs (AMD EPYC), summing to 3.5 min.", "r²SCAN+U single point, 8 runs (spin-polarised): from 12 s (24 atoms, 108 k-points, light settings) to 18 s (12 atoms, 9×9×9 k-mesh) on 16 vCPUs (AMD EPYC), summing to 1.9 min.", "r²SCAN+U search for the lowest filling of the orbitals, 2 runs (12 atoms, 3×3×3 k-mesh, spin-polarised, light settings): 13 to 46 s each on 4 vCPUs (AMD EPYC).", "r²SCAN+U single point (12 atoms, 72 k-points, spin-polarised): 1.9 min on 4 vCPUs (AMD EPYC).", "r²SCAN+U relaxation, 2 runs (12 atoms, spin-polarised, 7 steps): 19 s (7×7×7 k-mesh) and 22 s (192 k-points) on 16 vCPUs (AMD EPYC).", "r²SCAN+U single point with band energies, 3 runs (12 atoms, 7×7×7 k-mesh, spin-polarised): from 14 s (bands at 30 k-points) to 27 s (bands at 149 k-points) on 16 vCPUs (AMD EPYC), summing to 58 s.", "Together these used 84 vCPU-minutes."]}}